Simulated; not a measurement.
{"formula": "C9H7AgN2", "space_group": "P2_1", "property": "orbital make-up of the electronic states", "method": {"name": "r²SCAN+rVV10, with Löwdin's projections of the states", "program": "our DFT code", "known_error": "In our tests on 61 crystals, our DFT code and VASP agreed within 0.05 eV on a centre and 1 point on a share nine times in ten, but another choice of orbitals often changes a share by 10 to 60% of itself, and typically moves a centre by 0.1 eV, or by 0.3 for an early metal's d and 0.7 for a metal's p."}, "notes": ["Our DFT code projects the states on free atoms' orbitals, made orthogonal by Löwdin's method, and our own script averages over energy, so counts and shares are approximate.", "A shell's centre is the mean energy of the middle 80% of its filled states, over all its element's atoms, and its marks are the means around their 10% and 90% points. Its count includes its share of the bonds, so a formally empty shell has one too.", "Energies are from the valence-band top, and states are counted down to −12 eV. A shell may have gaps between its marks, so its centre is a mean and needn't be a level. Weight in a distant band can pull a mark far out, and the centre too.", "The shares of the highest filled and the lowest empty state are means over any states that are degenerate with them. Those within 0.3 eV can differ, since a flatter band nearby can outweigh that state.", "The rest of the states lies in shells that aren't named, such as most elements' outer s, or in no orbital, as between the atoms. Most metals' empty p shells aren't projected on, so their neighbours' counts and shares take in part of that weight.", "The remaining notes are on the crystal's structure and ground state.", "The gap in r²SCAN+rVV10 is typically 20 to 30% too narrow, by our tests."], "caution": "Some of these results are doubtful; see the notes after them.", "values": {"filled_shells": {"Ag 4d": {"electrons_per_atom": 9.8, "centre_eV": -2.4, "lower_mark_eV": -4.1, "upper_mark_eV": -1.0}, "C 2p": {"electrons_per_atom": 2.8, "centre_eV": -5.1, "lower_mark_eV": -9.9, "upper_mark_eV": -1.1}, "N 2p": {"electrons_per_atom": 3.7, "centre_eV": -4.6, "lower_mark_eV": -9.4, "upper_mark_eV": -1.1}, "H 1s": {"electrons_per_atom": 0.7, "centre_eV": -6.37, "lower_mark_eV": -10.3, "upper_mark_eV": -3.6}}, "shares_within_0.3_eV_of_the_valence_band_top_percent": {"C 2p": 77, "N 2p": 10, "Ag 4d": 9, "the rest": 4}, "shares_within_0.3_eV_of_the_conduction_band_bottom_percent": {"C 2p": 77, "N 2p": 13, "H 1s": 1, "Ag 4d": 1, "the rest": 8}, "shares_of_the_highest_filled_state_percent": {"C 2p": 84, "N 2p": 8, "Ag 4d": 6, "the rest": 2}, "shares_of_the_lowest_empty_state_percent": {"C 2p": 78, "N 2p": 11, "Ag 4d": 1, "H 1s": 1, "the rest": 10}}, "structure": {"cell": {"a": 9.782, "b": 6.649, "c": 12.36, "beta": 102.23}, "sites": [["Ag", "2a", 0.0096, -0.0092, 0.3781], ["Ag", "2a", 0.0511, 0.0185, 0.8836], ["C", "2a", 0.013, 0.0152, 0.1258], ["C", "2a", 0.0429, 0.0083, 0.6285], ["C", "2a", 0.1378, 0.543, 0.9105], ["C", "2a", 0.1615, 0.4717, 0.3329], ["C", "2a", 0.1748, 0.4457, 0.445], ["C", "2a", 0.1925, 0.0442, 0.6396], ["C", "2a", 0.2141, 0.6477, 0.8444], ["C", "2a", 0.2097, 0.4721, 0.0135], ["C", "2a", 0.2205, 0.9902, 0.2301], ["C", "2a", 0.2327, 0.9841, 0.1214], ["C", "2a", 0.2621, 0.1852, 0.7159], ["C", "2a", 0.2685, 0.942, 0.5725], ["C", "2a", 0.3563, 0.6834, 0.8811], ["C", "2a", 0.3511, 0.5107, 0.0507], ["C", "2a", 0.4024, 0.2287, 0.7219], ["C", "2a", 0.409, 0.9852, 0.5789], ["C", "2a", 0.4255, 0.6172, 0.9852], ["C", "2a", 0.476, 0.1305, 0.6526], ["N", "2a", 0.0244, 0.5118, 0.2871], ["N", "2a", 0.0454, 0.4695, 0.4689], ["N", "2a", 0.082, 0.01, 0.2323], ["N", "2a", 0.1019, 0.0004, 0.056], ["H", "2a", 0.1612, 0.7026, 0.7637], ["H", "2a", 0.155, 0.3825, 0.0642], ["H", "2a", 0.2049, 0.2647, 0.7689], ["H", "2a", 0.2177, 0.8254, 0.5166], ["H", "2a", 0.2384, 0.4582, 0.2825], ["H", "2a", 0.2657, 0.4117, 0.5086], ["H", "2a", 0.3, 0.9835, 0.3053], ["H", "2a", 0.3243, 0.9696, 0.0865], ["H", "2a", 0.4117, 0.7657, 0.8279], ["H", "2a", 0.4036, 0.4568, 0.1315], ["H", "2a", 0.4538, 0.3408, 0.7803], ["H", "2a", 0.4148, 0.6656, 0.343], ["H", "2a", 0.4667, 0.904, 0.5267], ["H", "2a", 0.4642, 0.1489, -0.0152]], "relaxed_in": "r²SCAN+rVV10", "starting_structure": "a measured one from the Crystallography Open Database"}, "ground_state": {"method": "r²SCAN+rVV10", "program": "our DFT code", "energy_above_hull_meV_per_atom": 214, "magnetic_order": "none"}, "notes_on_the_results": {"notes": ["What a shell has below the lowest energy that is counted, as in the 2s bands of N, O and F, is left out, so its count can be short. That limit may run through a band here, so the marks and centres of H 1s may depend on it.", "The remaining notes are on the crystal's structure and ground state.", "Its volume ends 9% smaller than in the measured structure from which it began. The calculation leaves out thermal and zero-point expansion."]}, "run_times": {"this_property": ["Our DFT code, r²SCAN+rVV10 single point with density of states (76 atoms, 36 k-points, 270-point k-mesh for the density of states): 6.1 min on 16 vCPUs (AMD EPYC)."]}}